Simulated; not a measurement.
{"formula": "C12H17NO3", "space_group": "P-1", "property": "Bader charges", "method": {"name": "r²SCAN+rVV10, with Bader's analysis of the density", "program": "our DFT code", "known_error": "In our tests on over 100 crystals, our DFT code's and VASP's mean charges of an element differed by 0.01 e in the median, and by about 0.3 e at most, in perchlorates, where our DFT code's match a calculation with all the electrons."}, "notes": ["Sites are numbered by element in the order of the structure's list, and are given only where an element's atoms differ by 0.05 e or more.", "A Bader charge is not an oxidation state: in a salt it's usually smaller, and in an alloy it also counts how the atoms share the space.", "Our own script averages the atoms' charges, and gives any maximum of the density on a bond between two like atoms of a non-metal or metalloid to those atoms.", "The remaining notes are on the crystal's structure and ground state.", "In a crystal of molecules, the gap in r²SCAN+rVV10 was typically 35 to 45% narrower than by G₀W₀ in our tests."], "values": {"mean_charges_e": {"C": 0.3, "H": 0.08, "O": -1.21, "N": -1.35}, "charges_of_unlike_sites_e": {"C1": 0.0, "C2": 0.02, "C3": -0.03, "C4": -0.04, "C5": 0.0, "C6": 0.04, "C7": 0.02, "C8": -0.02, "C9": 0.4, "C10": 1.53, "C11": 0.0, "C12": 1.65, "H1": 0.04, "H2": 0.02, "H3": 0.0, "H4": 0.02, "H5": 0.01, "H6": 0.02, "H7": 0.02, "H8": 0.07, "H9": 0.04, "H10": 0.0, "H11": 0.03, "H12": 0.05, "H13": 0.03, "H14": 0.48, "H15": 0.02, "H16": 0.05, "H17": 0.51, "O1": -1.25, "O2": -1.26, "O3": -1.13}, "mean_basin_volumes_Å3": {"C": 7.4, "H": 6.0, "O": 16.6, "N": 15.9}}, "structure": {"cell": {"a": 6.949, "b": 7.587, "c": 10.309, "alpha": 79.31, "beta": 80.2, "gamma": 80.43}, "sites": [["C", "2i", 0.0079, 0.2497, 0.4327], ["C", "2i", 0.04, 0.6905, 0.7983], ["C", "2i", 0.0735, 0.9755, 0.1788], ["C", "2i", 0.0659, 0.4576, 0.2302], ["C", "2i", 0.1462, 0.7542, 0.6584], ["C", "2i", 0.1341, 0.1632, 0.1629], ["C", "2i", 0.1785, 0.3296, 0.3358], ["C", "2i", 0.2409, 0.2185, 0.0216], ["C", "2i", 0.2884, 0.1802, 0.255], ["C", "2i", 0.3109, 0.4041, 0.408], ["C", "2i", 0.3824, 0.008, 0.3323], ["C", "2i", 0.4335, 0.272, 0.0366], ["H", "2i", 0.0359, 0.4357, 0.7261], ["H", "2i", 0.0243, 0.9199, 0.2821], ["H", "2i", 0.0491, 0.0156, 0.8769], ["H", "2i", 0.0496, 0.6618, 0.4934], ["H", "2i", 0.0588, 0.1181, 0.4877], ["H", "2i", 0.1384, 0.6512, 0.8741], ["H", "2i", 0.1615, 0.5194, 0.1445], ["H", "2i", 0.1588, 0.3314, 0.9622], ["H", "2i", 0.194, 0.8794, 0.1395], ["H", "2i", 0.1942, 0.8863, 0.6484], ["H", "2i", 0.2774, 0.658, 0.6361], ["H", "2i", 0.2739, 0.1073, 0.9636], ["H", "2i", 0.2745, 0.9324, 0.3987], ["H", "2i", 0.3949, 0.589, 0.2443], ["H", "2i", 0.4649, 0.9198, 0.2632], ["H", "2i", 0.4849, 0.0382, 0.3915], ["H", "2i", 0.4935, 0.5939, 0.3894], ["O", "2i", 0.3329, 0.3342, 0.5244], ["O", "2i", 0.4373, 0.6795, 0.0512], ["O", "2i", 0.4533, 0.2558, 0.1647], ["N", "2i", 0.3974, 0.5463, 0.3432]], "relaxed_in": "r²SCAN+rVV10", "starting_structure": "a measured one from the Crystallography Open Database"}, "ground_state": {"method": "r²SCAN+rVV10", "program": "our DFT code", "energy_above_hull_meV_per_atom": 114, "magnetic_order": "none"}, "notes_on_the_results": {"notes": ["The remaining notes are on the crystal's structure and ground state.", "Its volume ends 6% smaller than in the measured structure from which it began. The calculation leaves out thermal and zero-point expansion."]}, "run_times": {"this_property": ["Our DFT code, r²SCAN+rVV10 single point with Bader charges (66 atoms, 90 k-points): 57 s on 16 vCPUs (Intel Xeon)."]}}